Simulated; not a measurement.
{"formula": "MoO2", "space_group": "P4_2/mnm", "property": "electric field gradients and quadrupole couplings", "method": {"name": "r²SCAN+U (U = 2.7 eV on Mo)", "program": "dft", "known_error": "In our tests on 74 crystals, none a known magnet or with a U, 83 quadrupole couplings lay typically 10% from the measured ones, but small ones can be far off, and in four salts with nearly degenerate d orbitals Fe's Mössbauer splittings were mostly 1.6 to 3 times too large."}, "notes": ["The gradients are for atoms at rest. Vzz is the tensor's principal value of largest size. A coupling is the size of eQVzz/h, for the isotope's tabulated quadrupole moment Q (Stone, IAEA, INDC(NDS)-0833, 2021).", "The gradients are those of the magnetic state, whose order, uneven filling of the orbitals or slight distortion can give a site a gradient or an asymmetry that the structure's symmetry forbids. Where it makes a site's atoms differ, the largest is given. An NQR line leaves out the hyperfine field of that order, which would split it.", "The remaining notes are on the crystal's structure and ground state.", "r²SCAN+U can choose the wrong magnetic order, or give one to a crystal that really has none."], "caution": "Some of these results are doubtful; see the notes after them.", "structure": {"cell": {"a": 4.654, "c": 3.202}, "sites": [["Mo", "2a", 0, 0, 0], ["O", "4f", 0.3034, 0.3034, 0]], "relaxed_in": "r²SCAN+U (U = 2.7 eV on Mo)", "starting_structure": "a calculated one from the Materials Project"}, "values": {"sites": {"Mo": {"Vzz_1e21_V_per_m2": 10.7, "asymmetry": 0.97, "isotope": "95Mo", "quadrupole_coupling_size_MHz": 5.67, "highest_NQR_line_MHz": 1.51}, "O": {"Vzz_1e21_V_per_m2": 1.01, "asymmetry": 0.49, "Vzz_axis": "at right angles to c (towards a neighbouring Mo)", "isotope": "17O", "quadrupole_coupling_size_MHz": 0.624, "highest_NQR_line_MHz": 0.18}}}, "ground_state": {"method": "r²SCAN+U", "program": "dft", "energy_above_hull_meV_per_atom": 0, "magnetic_order": "ferromagnetic"}, "notes_on_the_results": {"notes": ["By Löwdin's projections, O's p orbital along the axis of Vzz holds 1.63 electrons, and the two across it 1.66 each on average. These counts move charge from anions to cations, so they compare only between sites with like neighbours, and to about 0.03 electron. So small an imbalance says little about the gradient.", "At Mo, a coarser mesh of k-points may change the gradient by up to a quarter, or by 0.04 × 10²¹ V/m² where it is small.", "Where the asymmetry is near 1, Vzz's sign and axis say little.", "The remaining notes are on the crystal's structure and ground state.", "One compound that might be among its lowest competing phases, Mo₄O₁₁ (from the Materials Project, space group Pna2_1, with 60 atoms in its primitive cell), went uncalculated, so the energy above the hull may be too low.", "Learned potentials relaxed some other structures of this formula and put them higher, and DFT didn't calculate them, so one may still be lower.", "The electrons with a U may settle in several states, and this is the lowest that a search found in this cell.", "The crystal comes out as a metal with its U, which suits insulators: a U favours moments, and an order of charges or orbitals that would open a gap can be missed.", "A U works against bonds between atoms of Mo or W, and favours moments in their place: in our tests with r²SCAN, it removed the pairs of MoO₂'s measured structure, and took the real La₂Mo₂O₇ from 9 to 67 meV per atom above the hull. Here such atoms have moments and lie near enough to bond, so those moments, the structure and any gap may be false, and the crystal may seem more stable than it is."]}, "run_times": {"this_property": ["r²SCAN+U single point with electric field gradients, 2 runs (6 atoms, spin-polarised): 14 s (2,548 k-points) and 31 s (5,508 k-points) on 16 vCPUs (Intel Xeon).", "r²SCAN+U single point (6 atoms, 1,296 k-points, spin-polarised): 16 s on 4 vCPUs (AMD EPYC).", "Together these used 13 vCPU-minutes."]}}